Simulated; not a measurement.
{"formula": "(H3O)K(HSO4)2", "space_group": "P2_1/c", "property": "point defect", "of": {"defect": "H vacancy", "site": ["H", "4e", 0.1633, 0.7271, 0.9678]}, "method": {"name": "r²SCAN supercell at one k-point, searched from several starting structures in PBEsol, corrected for its size, and set against HSE06's band edges", "program": "VASP 6.6.1, with our DFT code for the band edges and the permittivity, and pydefect 0.10.1 for the correction"}, "notes": ["The remaining notes are on the crystal's structure and ground state.", "The gap in r²SCAN is typically 20 to 30% too narrow, by our tests."], "caution": "Some of these results are doubtful; see the notes after them.", "structure": {"cell": {"a": 7.213, "b": 13.502, "c": 8.48, "beta": 105.89}, "sites": [["K", "4e", 0.0942, 0.0291, 0.2756], ["H", "4e", 0.1633, 0.7271, 0.9678], ["H", "4e", 0.2998, 0.2234, 0.5498], ["H", "4e", 0.3751, 0.5707, 0.485], ["H", "4e", 0.4426, 0.2073, 0.2017], ["H", "4e", 0.4524, 0.1692, 0.715], ["S", "4e", 0.0155, 0.7027, 0.622], ["S", "4e", 0.4011, 0.5263, 0.2461], ["O", "4e", 0.0537, 0.1187, 0.9839], ["O", "4e", 0.0848, 0.6746, 0.7939], ["O", "4e", 0.1282, 0.2167, 0.405], ["O", "4e", 0.1993, 0.746, 0.5824], ["O", "4e", 0.2488, 0.5057, 0.1003], ["O", "4e", 0.2951, 0.5716, 0.3681], ["O", "4e", 0.4287, 0.2279, 0.6405], ["O", "4e", 0.4564, 0.0986, 0.274], ["O", "4e", 0.5013, 0.5654, 0.6763]], "relaxed_in": "r²SCAN", "starting_structure": "a calculated one from the Materials Project"}, "values": {"stable_charges": null, "transition_levels": null, "formation_energy_with_fermi_level_at_valence_band_top_eV": null, "formation_energy_with_fermi_level_in_mid_gap_eV": null}, "ground_state": {"method": "r²SCAN", "program": "our DFT code", "energy_above_hull_meV_per_atom": 0, "magnetic_order": "none"}, "notes_on_the_results": {"notes": ["Charges from +1 to −1 were calculated, in a supercell of 136 atoms whose images lie 9.5 Å apart. There, at one mean-value k-point, away from Γ, VASP relaxed six defect structures with PBEsol, and then, with r²SCAN, the best at each charge that the defect held. A relaxation stops, often at its first step in the second functional, once it is predicted to gain under 4 meV more in the first or 8 meV in the second, and that gain is counted. One that runs out of steps may have up to 50 meV left. The size correction (after Kumagai and Oba) uses a static permittivity of 4.3 to 5.8 by axis. Of three sites it is on the one that is lowest at a charge of −1, by 0.23 and 0.26 eV in PBEsol. Its other charges were started only there, and on another site its levels may differ. Of the five sites that H has, only three were calculated.", "The band edges are HSE06's, by our DFT code, 7.5 eV apart. Aligned by the mean electrostatic potential, HSE06's valence-band top lies 0.84 eV below r²SCAN's, and its conduction-band bottom 0.37 eV above r²SCAN's, whose gap is 6.33 eV with the supercell's settings. Unless it is said below, a deep level stays put while those edges move, so its depth changes by that edge's shift.", "The defect's levels aren't settled, since at a charge of +1 and 0 a run didn't finish or didn't settle.", "The study goes on without counting those runs of the defect, so none of the numbers below is settled. That leaves no calculated state at a charge of +1, though one there may be stable. It may lie far lower, so any formation energy below may be far too high, and any charge beyond those that were calculated is a guess. As the Fermi level rises through the gap, the defect's charge goes from 0 to −1. (0/−1) lies 1.95 eV above the valence-band top and 5.59 eV below the conduction-band bottom. A missing state could only deepen the acceptor level.", "At a charge of −1, its nearest O (at first 1.00 Å away) moves about 0.5 Å outwards. At a charge of 0, with one unpaired electron and 78% of the atoms' spin on two O, its nearest O (at first 1.00 Å away) moves by under 0.05 Å on average.", "Formation energy, not settled: −0.08 eV with the Fermi level in mid-gap (1.74 eV at the valence-band top and −3.85 eV at the conduction-band bottom), under the conditions of growth that favour the defect most, with a chemical potential, counted from the element at 0 K, of −1.10 eV for H, in equilibrium with O₂ gas at 1000 K and 1 bar and solid K(H₂SO₄)(HSO₄) from the Materials Project. Under the conditions that favour it least, it costs 0.39 eV more. Where the energy is below zero, the defect would form until it had moved the Fermi level.", "At a charge of 0 the defect can capture an electron from the conduction-band bottom, which frees 5.59 eV. Its luminescence isn't settled, since its levels aren't, so these numbers are only for information. The atoms then move, by 5.0 amu^½ Å in mass-weighted distance, and give 1.78 eV to phonons, so the emission peaks at 3.81 eV. Of that relaxation, 0.50 eV is the correction for the cell's size, mostly for the ions' polarisation beyond it. The motion and its forces are only those within the cell. By the forces that set off that motion, the phonons' mean energy is 107 meV, and so the Huang–Rhys factor is 17. That makes the band 1.03 eV wide at half its height in the cold, and 1.04 eV at 300 K. The two states' parabolas cross 2.0 eV up, which is the classical barrier to capture without light. Any error in HSE06's gap passes into these energies.", "At a charge of +1 and 0 at least one starting structure didn't settle, or rearranged the whole cell, and is left out."], "on_the_method": {"known_error": "This sort of defect wasn't checked systematically, but donors' levels deeper than 0.1 eV were 0.4 eV from measured ones on average, and anion vacancies' 0.6 eV; formation energies were 0.5 eV off for Schottky and Frenkel pairs, nearly all in halides, and a like calculation of neutral oxygen vacancies was 0.8 eV off."}}, "run_times": {"this_property": ["Our DFT code, r²SCAN single point, 2 runs (68 atoms): 11 s (12 k-points) and 19 s (48 k-points) on 16 vCPUs (AMD EPYC).", "Our DFT code, HSE06 single point (68 atoms, 8 k-points): 2.2 min on 32 vCPUs (AMD EPYC).", "Our DFT code, r²SCAN single point with band energies (68 atoms, 24 k-points, bands at 4 k-points): 18 s on 16 vCPUs (AMD EPYC).", "Our DFT code, r²SCAN DFPT Γ-point phonons, permittivity and Born charges with their ground state (68 atoms, 12 k-points, further k-points of its own for the field's response): 4.2 min on 16 vCPUs (AMD EPYC).", "pydefect, finite-size charge corrections, 6 runs: 3 to 5 s each on 4 vCPUs (AMD EPYC), summing to 22 s.", "Its runs, timed or not, include those on the perfect crystal, and any on an element, but not those behind its hull of competing phases."]}}